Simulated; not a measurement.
{"formula": "Y2ZnS4", "space_group": "Pnma", "property": "point defect", "of": {"defect": "S vacancy", "site": ["S", "8d", 0.1679, 0.5158, 0.2463]}, "method": {"name": "DD-RSH-CAM supercell at one k-point, with the atoms held where r²SCAN left them after a search in PBEsol, and corrected for its size", "program": "VASP 6.6.1, with our DFT code for the band gap and the permittivities, and pydefect 0.10.1 for the correction", "known_error": "Seven anion vacancies' levels were 0.2 eV from measured ones on average."}, "notes": ["The remaining notes are on the crystal's structure and ground state.", "The gap in r²SCAN is typically 20 to 30% too narrow, by our tests."], "caution": "Some of these results are doubtful; see the notes after them.", "structure": {"cell": {"a": 13.518, "b": 7.892, "c": 6.306}, "sites": [["Y", "4a", 0, 0, 0], ["Y", "4c", 0.2336, 0.25, 0.4947], ["Zn", "4c", 0.4081, 0.25, 0.912], ["S", "4c", 0.0687, 0.25, 0.7414], ["S", "4c", 0.4096, 0.25, 0.2738], ["S", "8d", 0.1679, 0.5158, 0.2463]], "relaxed_in": "r²SCAN", "starting_structure": "a calculated one from the Materials Project"}, "values": {"host_band_gap_eV": 3.97, "stable_charges": [2, 0], "further_charges_may_be_stable": true, "transition_levels": [{"charges": "+2/0", "above_valence_band_eV": 2.51, "below_conduction_band_eV": 1.46}]}, "ground_state": {"method": "r²SCAN", "program": "our DFT code", "energy_above_hull_meV_per_atom": 17, "magnetic_order": "none"}, "notes_on_the_results": {"notes": ["Charges from +2 to 0 were calculated, in a supercell of 56 atoms whose images lie 10.1 Å apart. There, at one mean-value k-point, away from Γ, VASP relaxed eight defect structures with PBEsol, and then, with r²SCAN, the best at each charge that the defect held. A relaxation stops, often at its first step in the second functional, once it is predicted to gain under 4 meV more in the first or 8 meV in the second, and that gain is counted. One that runs out of steps may have up to 50 meV left. The size correction (after Kumagai and Oba) uses a static permittivity of 11.8 to 14.0 by axis. Of three sites it is on the one that is lowest at a charge of +2, by 0.18 and 0.66 eV in PBEsol. Its other charges were started only there, and on another site its levels may differ.", "VASP then ran DD-RSH-CAM on three of the defect's structures and on the perfect cell, with the atoms held. Those are the states that were stable in r²SCAN or might become so, and the hybrid hasn't tested any other charge. The valence-band top is the perfect cell's highest level, moved by r²SCAN's step from its k-point to the true top, and the gap of 4.0 eV is DD-RSH-CAM's by our DFT code. DD-RSH-CAM's share of exact exchange falls from 100% at short range to 18% at long range, which is the inverse of the crystal's electronic permittivity, and is half way between at 0.4 Å.", "As the Fermi level rises through the gap, the defect's charge goes from +2 to 0. (+2/0) lies 2.51 eV above the valence-band top and 1.46 eV below the conduction-band bottom. It takes more than one electron at once (negative U), and there the charge +1 lies 0.12 eV higher. No negative state was found to be stable in the gap.", "Counting from the valence-band top, the study from r²SCAN's energies, in HSE06's gap of 3.4 eV, has (+2/0) at 2.01 eV. That puts (+2/0) 1.37 eV below HSE06's conduction-band bottom.", "At a charge of +2, its nearest Zn (at first 2.36 Å away) moves about 0.7 Å outwards, and its 3 nearest Y (at first 2.76 Å away) move about 0.3 Å outwards. At a charge of 0, its nearest Zn (at first 2.36 Å away) moves about 0.75 Å inwards, and its 3 nearest Y (at first 2.76 Å away) move about 0.05 Å outwards.", "No run was made at a negative charge, since the search stops where PBEsol shows no level of the defect's own for more electrons, so such a state isn't ruled out.", "The remaining notes are on the crystal's structure and ground state.", "Learned potentials relaxed some other structures of this formula and put them higher, and DFT didn't calculate them, so one may still be lower."]}, "run_times": {"this_property": ["Our DFT code, r²SCAN DFPT permittivity and Born charges with their ground state (28 atoms, 24 k-points, further k-points of its own for the field's response): 3.4 min on 16 vCPUs (AMD EPYC).", "Our DFT code, RPA@r²SCAN dielectric matrix at one q-point with its ground state (28 atoms, 2 k-points, 2,806 empty bands, 100 eV screening cutoff): 2.6 min on 16 vCPUs (AMD EPYC).", "Our DFT code, DD-RSH-CAM single point (28 atoms, 18 k-points): 2.6 min on 32 vCPUs (Intel Xeon).", "Our DFT code, r²SCAN single point (28 atoms, 18 k-points): 12 s on 4 vCPUs (AMD EPYC 9R45).", "Our DFT code, HSE06 single point (28 atoms, 18 k-points): 1.9 min on 32 vCPUs (AMD EPYC).", "Our DFT code, r²SCAN single point with band energies (28 atoms, 32 k-points, bands at 4 k-points): 35 s on 4 vCPUs (Intel Xeon 6975P-C).", "Our DFT code, r²SCAN DFPT Γ-point phonons, permittivity and Born charges with their ground state (28 atoms, 24 k-points, further k-points of its own for the field's response): 6.5 min on 16 vCPUs (AMD EPYC).", "pydefect, finite-size charge corrections, 10 runs: 2 s each on 4 vCPUs (Intel Xeon), summing to 20 s.", "Its runs, timed or not, include those on the perfect crystal, and the semilocal search for the defect's structures."]}}